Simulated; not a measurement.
{"formula": "PdRh2Te4", "space_group": "C2/m", "property": "electric field gradients and quadrupole couplings", "method": {"name": "r²SCAN", "program": "our DFT code", "known_error": "In our tests on 74 crystals, 83 quadrupole couplings of various elements lay typically 10% from the measured ones, and within 25% four times in five, though small ones can be far off."}, "notes": ["The gradients are for atoms at rest. Vzz is the tensor's principal value of largest size. A coupling is the size of eQVzz/h, for the isotope's tabulated quadrupole moment Q (Stone, IAEA, INDC(NDS)-0833, 2021). A site's number counts its element's sites in the structure's order.", "Spin–orbit coupling is left out, which can move the gradients at and beside Te. In our tests it moved some heavy elements' by next to nothing, and Bi's in Bi₂Se₃ by over half.", "The gradient at Pd is what is left of large parts that cancel. In our repeats of gradients over 0.3 × 10²¹ V/m² that passed our other checks, our DFT code's and VASP's sizes differed by over a quarter at 3 of 36 sites of Pd and 12 of 55 of Pt."], "caution": "Some of these results are doubtful; see the notes after them.", "values": {"sites": {"Pd": {"Vzz_1e21_V_per_m2": -4.98, "asymmetry": 0.26, "Vzz_axis": "towards a neighbouring Rh", "isotope": "105Pd", "quadrupole_coupling_size_MHz": 79.4, "highest_NQR_line_MHz": 23.5}, "Rh": {"Vzz_1e21_V_per_m2": 1.65, "asymmetry": 0.35}, "Te1": {"Vzz_1e21_V_per_m2": 13.3, "asymmetry": 0.65}, "Te2": {"Vzz_1e21_V_per_m2": -15.1, "asymmetry": 0.32}}}, "structure": {"cell": {"a": 13.266, "b": 4.054, "c": 6.912, "beta": 119.99}, "sites": [["Pd", "2a", 0, 0, 0], ["Rh", "4i", 0.2588, 0, 0.2719], ["Te", "4i", 0.1279, 0, 0.4655], ["Te", "4i", 0.3613, 0, 0.0205]], "relaxed_in": "r²SCAN", "starting_structure": "a calculated one from the Alexandria database"}, "ground_state": {"method": "r²SCAN", "program": "our DFT code", "energy_above_hull_meV_per_atom": 19, "magnetic_order": "none"}, "notes_on_the_results": {"notes": ["By Löwdin's projections, Pd's d orbitals hold 9.33 electrons, and dxy + dx²−y² − (dxz + dyz)/2 − dz² is −0.05, with z along the axis of Vzz. These counts move charge from anions to cations, so they compare only between sites with like neighbours, and to about 0.03 electron. A positive imbalance makes Vzz more positive, but uneven p orbitals, which aren't counted, often outweigh it.", "At Rh, Te1 and Te2, a coarser mesh of k-points may change the gradient by up to a quarter, or by 0.04 × 10²¹ V/m² where it is small."]}, "run_times": {"this_property": ["Our DFT code, r²SCAN single point with electric field gradients, 2 runs (7 atoms): 17 s (1,323 k-points) and 25 s (2,400 k-points) on 16 vCPUs (AMD EPYC).", "Our DFT code, r²SCAN single point (7 atoms, 560 k-points): 12 s on 16 vCPUs (AMD EPYC).", "Together these used 14 vCPU-minutes."]}}